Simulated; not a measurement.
{"formula": "SrCoO3", "space_group": "C2/c", "property": "phonon spectrum", "method": {"name": "harmonic phonons by finite displacements in r²SCAN+U", "program": "Our DFT code for the forces and phonopy 4.13 for the interpolation, with our own scripts for the force constants and sums", "known_error": "In our tests of r²SCAN, 11 of 136 crystals with a measured structure had an imaginary mode, and in 7 crystals whose lowest mode was at 20i to 73i cm⁻¹, VASP's lay within 9 cm⁻¹ of it."}, "notes": ["The force constants are from frozen waves at 6 distinct wavevectors, on a superlattice that is at least 9 Å across.", "The LO–TO splitting is from Born charges and ε∞ found by perturbation theory in our DFT code with PBEsol+U, on the crystal as relaxed in PBEsol+U, with a U of 3.32 eV on Co, so the longitudinal modes and the highest frequency are less sure than the rest.", "The optical frequencies at Γ are without the shift of the longitudinal modes.", "The zone's boundary is listed only where a wave doubles the cell.", "The dispersion's lines are in the reciprocal axes of the conventional cell, and run from Γ up to the wave that doubles the primitive cell. A point with * is interpolated, which is least sure for the lowest branches, and can make a real mode imaginary. At ζ = 0 the longitudinal modes have their shift for that direction. On a superlattice under 10 Å across, a low mode with * can be off by half or more, as one was in our test of HfVGe.", "A negative frequency is an imaginary one.", "Wavevectors q are in the reciprocal axes of the conventional cell. After ≡ comes the shortest equivalent one.", "The remaining notes are on the crystal's structure and ground state.", "In our tests on oxides, the gap in r²SCAN with a U missed measured ones by 0.5 eV on average, and was about as often too wide as too narrow.", "r²SCAN+U can choose the wrong magnetic order, or give one to a crystal that really has none."], "caution": "Some of these results are doubtful; see the notes after them.", "structure": {"cell": {"a": 5.441, "b": 9.309, "c": 4.824, "beta": 98.29}, "sites": [["Sr", "4e", 0, 0.3333, 0.25], ["Co", "4a", 0, 0, 0], ["O", "4e", 0, 0.8463, 0.25], ["O", "8f", 0.2304, 0.0764, 0.3001]], "relaxed_in": "r²SCAN+U (U = 2.3 eV on Co)", "starting_structure": "a calculated one from the Alexandria database"}, "values": {"has_imaginary_modes": true, "most_imaginary_frequency_cm-1": -37, "most_imaginary_at": "q = (1, 0, 0) ≡ (0, 1, 0)", "highest_frequency_cm-1": 691, "optical_frequencies_at_gamma_cm-1": [68, 88, 129, 140, 150, 159, 163, 228, 299, 304, 305, 333, 363, 417, 419, 440, 463, 465, 486, 508, 516, 540, 565, 590, 624, 671, 678], "highest_longitudinal_frequency_at_gamma_cm-1": 685, "frequencies_at_zone_boundary_cm-1": {"q = (1, 0, 0) ≡ (0, 1, 0)": [-37, 71, 81, 97, 114, 116, 168, 175, 177, 180, 252, 301, 306, 317, 360, 377, 407, 428, 450, 461, 465, 485, 499, 534, 551, 564, 626, 635, 661, 675], "q = (1/2, 1/2, 0)": [53, 69, 78, 90, 106, 127, 164, 165, 168, 188, 249, 305, 311, 313, 344, 376, 410, 426, 446, 459, 464, 494, 499, 512, 547, 584, 603, 643, 662, 691], "q = (1/2, 1/2, 1/2)": [56, 77, 104, 117, 124, 151, 159, 175, 183, 192, 231, 237, 315, 319, 388, 390, 415, 420, 442, 443, 484, 494, 541, 557, 569, 591, 613, 618, 634, 645], "q = (1, 0, 1/2) ≡ (0, 1, 1/2)": [64, 64, 116, 116, 142, 142, 172, 172, 187, 187, 240, 240, 315, 315, 392, 392, 421, 421, 446, 446, 478, 478, 570, 570, 583, 583, 610, 610, 627, 627], "q = (0, 0, 1/2)": [66, 66, 94, 94, 134, 134, 158, 158, 177, 177, 206, 206, 325, 325, 388, 388, 414, 414, 429, 429, 480, 480, 545, 545, 577, 577, 618, 618, 671, 671]}, "dispersion_cm-1": {"(ζ, 0, 0)": {"ζ = 0": [0, 0, 0, 73, 88, 129, 140, 150, 159, 227, 231, 299, 304, 305, 333, 363, 419, 419, 440, 463, 465, 488, 508, 516, 540, 565, 590, 671, 678, 683], "ζ = 1/2*": [52, 70, 75, 97, 114, 125, 150, 164, 168, 195, 249, 305, 312, 312, 347, 370, 417, 421, 446, 460, 463, 495, 497, 518, 542, 568, 622, 649, 662, 683], "ζ = 1": [-37, 71, 81, 97, 114, 116, 168, 175, 177, 180, 252, 301, 306, 317, 360, 377, 407, 428, 450, 461, 465, 485, 499, 534, 551, 564, 626, 635, 661, 675]}, "(0, ζ, 0)": {"ζ = 0": [0, 0, 0, 68, 88, 129, 140, 159, 163, 219, 228, 299, 304, 305, 333, 363, 417, 424, 440, 463, 465, 486, 509, 516, 540, 565, 624, 653, 671, 678], "ζ = 1/2*": [-26, 55, 73, 86, 101, 132, 133, 154, 177, 208, 240, 299, 306, 310, 354, 362, 412, 427, 445, 462, 465, 485, 503, 533, 537, 565, 625, 649, 665, 675], "ζ = 1": [-37, 71, 81, 97, 114, 116, 168, 175, 177, 180, 252, 301, 306, 317, 360, 377, 407, 428, 450, 461, 465, 485, 499, 534, 551, 564, 626, 635, 661, 675]}, "(0, 0, ζ)": {"ζ = 0": [0, 0, 0, 88, 94, 129, 140, 150, 159, 169, 229, 299, 304, 305, 333, 363, 419, 429, 446, 463, 465, 508, 516, 540, 565, 590, 611, 629, 671, 678], "ζ = 1/6*": [-22, 20, 67, 88, 128, 136, 141, 147, 162, 174, 223, 268, 269, 322, 363, 379, 420, 430, 437, 465, 471, 476, 519, 552, 578, 584, 609, 627, 668, 678], "ζ = 1/4*": [-14, 29, 85, 87, 131, 141, 149, 159, 162, 198, 212, 243, 248, 338, 379, 388, 421, 428, 432, 446, 471, 476, 523, 556, 576, 590, 604, 627, 666, 677], "ζ = 1/2": [66, 66, 94, 94, 134, 134, 158, 158, 177, 177, 206, 206, 325, 325, 388, 388, 414, 414, 429, 429, 480, 480, 545, 545, 577, 577, 618, 618, 671, 671]}}, "density_of_states": {"bin_width_cm-1": 40, "percent_of_modes": [1, 6, 8, 8, 9, 5, 4, 4, 3, 6, 9, 8, 5, 6, 6, 6, 7, 0], "percent_imaginary": 0.1}, "mean_frequency_cm-1": null, "zero_point_energy_meV_per_atom": null, "vibrational_entropy_J_per_K_mol_atoms": null, "isochoric_heat_capacity_J_per_K_mol_atoms": null}, "ground_state": {"method": "r²SCAN+U", "program": "our DFT code", "energy_above_hull_meV_per_atom": 7, "magnetic_order": "antiferromagnetic"}, "notes_on_the_results": {"notes": ["There are imaginary modes at 1 of the 6 wavevectors that were calculated. The lowest calculated mode is 37i cm⁻¹ at the zone-boundary point q = (1, 0, 0) ≡ (0, 1, 0). It has 39% of its kinetic energy on Co, 36% on O and 25% on Sr, and moves the atoms mostly along c. O moves furthest. So the crystal would distort at 0 K, unless zero-point motion prevents it. Heat can make such a structure stable, which harmonic phonons can't show.", "The sums over the modes don't count as values, since they need every mode to be real. With every imaginary mode taken as a real one of the same size, the sums over the zone give a mean frequency of 353 cm⁻¹, a zero-point energy of 65.7 meV per atom, and at 298 K an entropy of 20.4 and a heat capacity of 19.1 J/(K·mol of atoms).", "The forces are those of its calculated antiferromagnetic order at 0 K."]}, "run_times": {"this_property": ["Our DFT code, r²SCAN+U single point, 80 runs (spin-polarised): from 15 s (20 atoms, 120 k-points) to 2.5 min (40 atoms, 60 k-points) on 16 vCPUs, summing to 88 min.", "Our DFT code, PBEsol+U single point, 4 runs (20 atoms, spin-polarised): from 8 s (20 k-points, light settings) to 52 s (40 k-points) on 4 vCPUs (Intel Xeon), summing to 1.9 min.", "Our DFT code, PBEsol+U single point (20 atoms, 168 k-points, spin-polarised): 11 s on 16 vCPUs (AMD EPYC).", "Our DFT code, PBEsol+U search for the lowest filling of the orbitals, 2 runs (20 atoms, 12 k-points, spin-polarised, light settings): 5 s to 3.0 min each on 4 vCPUs.", "Our DFT code, PBEsol+U relaxation (20 atoms, 40 k-points, spin-polarised, 6 steps): 13 s on 16 vCPUs (Intel Xeon).", "Our DFT code, PBEsol+U single point with band energies, 3 runs (20 atoms, 168 k-points, spin-polarised): from 14 s (bands at 10 k-points) to 40 s (bands at 111 k-points) on 16 vCPUs (Intel Xeon), summing to 86 s.", "Our DFT code, PBEsol+U DFPT permittivity and Born charges with their ground state (20 atoms, 108 k-points, further k-points of its own for the field's response, spin-polarised): 1.7 min on 16 vCPUs (AMD EPYC).", "phonopy, phonon spectrum and thermal properties from given force constants (10 atoms): 3 s on 4 vCPUs (AMD EPYC).", "phonopy, phonon density of states from given force constants (10 atoms): 2 s on 4 vCPUs (AMD EPYC).", "phonopy, phonon dispersion from given force constants (10 atoms): 1 s on 4 vCPUs (AMD EPYC).", "Together these used 25 vCPU-hours."]}}